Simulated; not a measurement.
{"formula": "Pd2InGa", "space_group": "P2_1", "property": "optical response and colour of a metal", "method": {"name": "r²SCAN", "program": "dft", "known_error": "In our tests on 21 metals, its reflectance near 633 nm missed the measured one by 4 percentage points in the median, but by 19 to 28 in copper, TiN and AuAl₂, and in an earlier test by 38 in VN."}, "notes": ["The spectrum is that of independent particles, without local fields or spin–orbit coupling. The free electrons' damping isn't calculated, but taken as 0.1 eV. The transitions between bands are smeared by 0.1 eV, and their lifetimes, which would smooth peaks and dips, are left out.", "A reflectance is a flat surface's at normal incidence, and the colour is that of its mirror reflection in daylight. They and ε are means over polarisations. The film is free-standing and has that mean ε, and the sunlight is AM1.5G. The sphere is far smaller than the wavelength, and a value for a range is a mean over photon energy.", "The lowest plasmon is taken as the first energy at which ε₁ rises through zero with an ε₂ under 2, or under 5 if that zero is sharp. The strongest peak of energy loss can lie far higher. Over 8 eV ε₁ often grazes zero, so the plasmon can be many eV wide, and another zero could have counted. Its energy hasn't been tested against measurement."], "values": {"unscreened_plasma_energy_of_free_electrons_eV": 4.88, "least_unscreened_plasma_energy_over_polarisations_eV": 4.74, "polarisation_of_plasmon_and_onset": "none, as they are those of the mean ε", "lowest_plasmon_eV": 12.55, "interband_onset_eV": null, "reflectance_percent": {"450 nm": 53, "550 nm": 62, "633 nm": 62, "650 nm": 61}, "permittivity_at_633_nm": {"ε1": -4.6, "ε2": 29}, "interband_ε2": {"0.5 eV": 55, "0.75 eV": 36, "1 eV": 22, "1.25 eV": 22, "1.5 eV": 24, "2 eV": 27, "3 eV": 13, "5 eV": 6.4}, "plasmonic_quality_−ε1/ε2_at_633_nm": 0.16, "colour_CIELAB": {"L*": 82, "a*": -1, "b*": 7, "C*": 7}, "sunlight_absorbed_by_an_opaque_piece_percent": 39, "daylight_through_a_10_nm_film_percent": 21, "width_of_hyperbolic_range_eV": 0.0, "absorption_of_a_small_sphere_in_water_um2_per_um3": {"400 to 700 nm": 16, "700 to 1350 nm": 5.4}, "mean_interband_ε2_from_800_to_2500_nm": 30}, "structure": {"cell": {"a": 5.066, "b": 5.102, "c": 5.08, "beta": 92.69}, "sites": [["Pd", "2a", 0.134, 0, 0.3754], ["Pd", "2a", 0.3491, 0.7238, 0.9048], ["In", "2a", 0.341, 0.5079, 0.4091], ["Ga", "2a", 0.1617, 0.196, 0.909]], "relaxed_in": "r²SCAN", "starting_structure": "a calculated one from the Open Quantum Materials Database"}, "ground_state": {"method": "r²SCAN", "program": "dft", "energy_above_hull_meV_per_atom": 29, "magnetic_order": "none"}, "notes_on_the_results": {"notes": ["The free electrons' plasma energy is 4.88 eV (5.1 at 27° from a, 4.8 along b and 4.7 at 24° from c). The mean ε₁ first rises through zero at 1.24 eV, but with an ε₂ of 23 that is too damped to count as a plasmon. The lowest zero that is sharp, or has little loss, is the plasmon at 12.55 eV.", "Up to 8 eV, the mean ε₂ of the transitions between bands has a local peak of 29 at 1.8 eV. It is already over 1 at 0.3 eV, the lowest energy that is looked at, so no onset is given. A clear window, in which it stays under 1 just above the plasmon, is looked for only where the plasmon lies under 5 eV.", "The absorption of a small sphere of it in water has no strong, clear peak between 0.5 and 5 eV, but rises to 66 μm² per μm³ by 5 eV. The sphere's plasmon needs ε₁ near −3.5 and a small ε₂.", "From 5.00 eV to 5.39 eV, ε₁ is negative for one polarisation and positive for another, and that is the widest of several such stretches. But to count as hyperbolic it has to be larger in size than ε₂ in both, and no such range is 0.05 eV wide. Within that stretch it comes nearest at 5.20 eV, where ε is −0.48 + 6.3i at 34° from a and 0.17 + 6.7i at 37° from c.", "The remaining notes are on the crystal's structure and ground state.", "Another structure of this formula, one from Alexandria in space group P6_3/mmc, lies 19 meV per atom below the crystal."]}, "run_times": {"this_property": ["r²SCAN single point with independent-particle optics (8 atoms, 432 k-points, 124 bands, k·p interpolation between the k-points): 4.9 min on 4 vCPUs (Intel Xeon)."]}}